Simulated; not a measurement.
{"formula": "TiO2", "space_group": "I4_1/amd", "property": "point defect", "of": {"defect": "interstitial N"}, "method": {"name": "DD-RSH-CAM supercell at one k-point, with the atoms relaxed from where r²SCAN left them after a search in PBEsol, and corrected for its size, with r²SCAN's changes of energy in a larger supercell of 144 atoms", "program": "VASP 6.6.1, with our DFT code for the band gap and the permittivities, and pydefect 0.10.1 for the correction", "known_error": "This sort of defect wasn't checked systematically, but donors' levels deeper than 0.1 eV were 0.4 eV from measured ones on average, and anion vacancies' 0.2 eV; those tests had no larger supercell and no relaxation in the hybrid. This method failed a later check on impurities of many sorts, though it would have passed without the cases in Ge. It missed 6 of 24 measured levels, and we allowed at most a fifth. With each missed one put at a band edge, it was off by 19% of the gap on average, and a guess of mid-gap by 28%. That leaves out 82 more, which it hadn't settled or hadn't been run for. Of the 17 in hosts other than Ge it missed 3, and was off by 14%, against that guess's 25%."}, "notes": ["Charges from +5 to −3 were calculated, in a supercell of 72 atoms whose images lie 9.6 Å apart. There, at one mean-value k-point, away from Γ, VASP relaxed 35 defect structures with PBEsol, and then, with r²SCAN, the best at each charge that the defect held. A relaxation stops, often at its first step in the second functional, once it is predicted to gain under 4 meV more in the first or 8 meV in the second, and that gain is counted. One that runs out of steps may have up to 50 meV left. The size correction (after Kumagai and Oba) uses a static permittivity of 27 to 57 by axis.", "Each charge's spin was chosen at a k-point that splits degenerate levels, and in PBEsol unless another came close there, so a higher one may be the true one. Only its likeliest places were calculated, so a lower one may have been missed. Only the nearest neighbours are listed, so longer bonds may be left out.", "The remaining notes are on the crystal's structure and ground state.", "The gap in r²SCAN is typically 20 to 30% too narrow, by our tests."], "caution": "Some of these results are doubtful; see the notes after them.", "structure": {"origin_choice": 2, "cell": {"a": 3.778, "c": 9.583}, "sites": [["Ti", "4a", 0, 0.75, 0.125], ["O", "8e", 0, 0.25, 0.0823]], "relaxed_in": "r²SCAN", "starting_structure": "a measured one from the Crystallography Open Database"}, "values": {"host_band_gap_eV": 4.65, "stable_charges": null, "transition_levels": [{"charges": "+5/+3", "above_valence_band_eV": 2.09, "below_conduction_band_eV": 2.56}, {"charges": "+3/+2", "above_valence_band_eV": 2.71, "below_conduction_band_eV": 1.94}, {"charges": "+2/-1", "above_valence_band_eV": null, "below_conduction_band_eV": null}]}, "ground_state": {"method": "r²SCAN", "program": "our DFT code", "energy_above_hull_meV_per_atom": 0, "magnetic_order": "none"}, "notes_on_the_results": {"notes": ["VASP then relaxed the perfect cell and nine of the defect's structures in DD-RSH-CAM, on the same lattice. The perfect cell's atoms moved by up to 0.02 Å, which gained 0.13 eV, and the defect's structures were given the same moves beforehand. The valence-band top is the perfect cell's highest level, moved by r²SCAN's step from its k-point to the true top. The gap of 4.65 eV is DD-RSH-CAM's by our DFT code on r²SCAN's structure, plus the 0.08 eV by which relaxing widened it at the cell's k-point. DD-RSH-CAM's share of exact exchange falls from 100% at short range to 17% at long range, which is the inverse of the crystal's electronic permittivity, and is half way between at 0.3 Å. Where a band edge is made of d levels whose shell isn't full, DD-RSH-CAM's gap can be far too wide: by 1 to 3 eV in the monoxides from MnO to NiO (Liu et al., 2020, J. Phys.: Condens. Matter 32, 015502). In our tests it is 0.7 eV too wide in TiO₂, whose shell is empty, and in LiCoO₂, whose cobalt has no moment, it is 6.5 eV where HSE06 gives 4.2.", "The study in r²SCAN has these doubts. The closed shell at a charge of +1 came out unstable beside a stable open one, from whose structure it wasn't started. So a lower form or spin of it may have been missed, and its energy and levels aren't settled. The hybrid started only from its structures, so a level beside a charge of +1 isn't settled here either.", "With r²SCAN, VASP also relaxed the states that are stable or nearly so in a larger supercell, of 144 atoms whose images lie 12.2 Å apart, and corrected them likewise. That changed their energies by +0.40 eV at +5, +0.28 eV at +4, +0.07 eV at +3, +0.02 eV at +2, +0.08 eV at +1, −0.03 eV at 0 and −0.02 eV at −1. DD-RSH-CAM wasn't run in that cell, and its energies at those charges are given the same changes. A still larger cell might move a level by up to as much again, either way.", "As the Fermi level rises through the gap, the defect's charge seems to go from +5 to +3, then +2, then −1. (+5/+3) lies 2.09 eV above the valence-band top and 2.56 eV below the conduction-band bottom. It takes more than one electron at once (negative U), and there the charge +4 lies 0.11 eV higher. (+3/+2) lies 2.71 eV above the valence-band top and 1.94 eV below the conduction-band bottom. (+2/−1) isn't settled, and came out 3.02 eV above the valence-band top and 1.63 eV below the conduction-band bottom. It takes more than one electron at once (negative U), and there the charge +1 lies 0.70 eV higher and 0 lies 0.29 eV higher.", "Counting from the valence-band top, the study from r²SCAN's energies, in HSE06's gap of 3.6 eV, has (+5/+3) at 1.29 eV; (+3/+2) at 2.17 eV; (+2/−1) at 2.19 eV. That puts (+5/+3) 2.35 eV, (+3/+2) 1.47 eV and (+2/−1) 1.45 eV below HSE06's conduction-band bottom. Not all of that study's levels are settled.", "At a charge of −1, it has 1 O at 1.44 Å, and one O atom has moved 0.8 Å away from it. At a charge of +2, with one unpaired electron and 71% of the atoms' spin on one N, it has 2 O at 1.37 Å. At a charge of +3, it has 2 O at 1.25 Å. At a charge of +5, it has 3 O at 1.22 to 1.25 Å, and 2 O atoms have moved 0.9 Å towards it.", "At a charge of −3 it can rearrange, but the best such structure that was found misses being stable by 0.36 eV where it comes nearest: it has 3 Ti at 1.87 to 2.08 Å, and one O atom has moved 0.9 Å away from it.", "The defect's own relaxation in DD-RSH-CAM gained 0.21 eV at +5, 0.16 eV at +4, 0.11 eV at +3, 0.07 eV at +2, 0.06 eV at +1, 0.04 eV at 0, 0.05 eV at −1, 0.09 eV at −2 and 0.14 eV at −3.", "The following capture's numbers are only for information, and aren't settled, since one of its two states isn't counted as stable. At a charge of +5 the defect can capture an electron from the conduction-band bottom, which frees 2.45 eV. The atoms then move, by 2.2 amu^½ Å in mass-weighted distance, and give 1.62 eV to phonons, so the emission peaks at 0.83 eV. Of that relaxation, 0.26 eV is the correction for the cell's size, mostly for the ions' polarisation beyond it. The motion and its forces are only those within the cell. By the forces that set off that motion, the phonons' mean energy is 98 meV, and so the Huang–Rhys factor is 17. That makes the band 0.94 eV wide at half its height in the cold, and 0.96 eV at 300 K. The two states' parabolas cross 0.11 eV up, which is the classical barrier to capture without light. Any error in DD-RSH-CAM's gap passes into these energies. This capture is at the level (+5/+4), 2.20 eV above the valence-band top and 2.45 eV below the conduction-band bottom. That isn't among the levels above, since the state at a charge of +4 misses being stable by 0.11 eV where it comes nearest. In that state, with one unpaired electron and 51% of the atoms' spin on one N, it has 3 O at 1.31 Å, and 2 O atoms have moved 0.7 to 0.8 Å towards it.", "At a charge of +5 the correction for the cell's size is 1.3 eV. It takes the charge as a point, and hasn't been tested here at so high a charge, so what rests on that state is less sure than usual.", "This defect has no settled list of stable charges in r²SCAN, HSE06 or DD-RSH-CAM, so the functionals aren't compared on those, or on whether it has donor or acceptor levels. Of the levels that can be compared, (+5/+3) differs most: r²SCAN, HSE06 and DD-RSH-CAM put it 35%, 43% and 45% of the way up their gaps, and differ by 10% of the gap. Levels that aren't settled in r²SCAN, HSE06 or DD-RSH-CAM are left out of this comparison, and the functionals may differ more on those. These results aren't independent: each hybrid starts from r²SCAN's structures and spins and tries no other charge, and r²SCAN takes HSE06's band edges.", "Across a series of dopants between the atoms in this crystal, r²SCAN, HSE06 and DD-RSH-CAM mostly agree on the trend of the levels that all three give as values. Among 14 dopants, 55 pairs of those levels have the same charges and lie at least 5% of the gap apart in some functional, and all three put 48 of these pairs in the same order. That leaves out any level that one of them doesn't settle, on which they may agree less. On whether a dopant can turn positive, negative, both or neither anywhere in the gap, they agree for 9 of the 9 whose stable charges all three give."]}, "run_times": {"this_property": ["Our DFT code, r²SCAN DFPT permittivity and Born charges with their ground state (6 atoms, 200 k-points, further k-points of its own for the field's response): 10 s on 4 vCPUs (AMD EPYC).", "Our DFT code, RPA@r²SCAN dielectric matrix at one q-point with its ground state (6 atoms, 9 k-points, 614 empty bands, 150 eV screening cutoff): 5 s on 4 vCPUs (AMD EPYC).", "Our DFT code, DD-RSH-CAM single point (6 atoms, 147 k-points): 11 s on 16 vCPUs (AMD EPYC).", "Our DFT code, DD-RSH-CAM's screened stand-in single point with band energies (6 atoms, 147 k-points, bands at 5 k-points): 33 s on 16 vCPUs (AMD EPYC).", "Our DFT code, r²SCAN single point (6 atoms, 147 k-points): 3 s on 4 vCPUs (AMD EPYC).", "Our DFT code, HSE06 single point with band energies (6 atoms, 147 k-points, bands at 5 k-points): 23 s on 16 vCPUs (AMD EPYC).", "Our DFT code, r²SCAN single point with band energies (6 atoms, 243 k-points, bands at 4 k-points): 7 s on 4 vCPUs (AMD EPYC).", "Our DFT code, r²SCAN DFPT Γ-point phonons, permittivity and Born charges with their ground state (6 atoms, 200 k-points, further k-points of its own for the field's response): 23 s on 4 vCPUs (Intel Xeon).", "pydefect, finite-size charge corrections, 57 runs: 2 to 3 s each on 4 vCPUs, summing to 2.0 min.", "Its runs, timed or not, include those on the perfect crystal, and the semilocal search for the defect's structures."]}}